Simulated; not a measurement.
{"formula": "Cu2ZrSe3", "space_group": "P2_1/m", "property": "electric field gradients and quadrupole couplings", "method": {"name": "r²SCAN+rVV10", "program": "dft", "known_error": "In our tests on 74 crystals, 83 quadrupole couplings of various elements lay typically 10% from the measured ones, and within 25% four times in five, though small ones can be far off."}, "notes": ["The gradients are for atoms at rest. Vzz is the tensor's principal value of largest size. A coupling is the size of eQVzz/h, for the isotope's tabulated quadrupole moment Q (Stone, IAEA, INDC(NDS)-0833, 2021). A site's number counts its element's sites in the structure's order.", "The remaining notes are on the crystal's structure and ground state.", "r²SCAN+rVV10 puts Cu's and Ag's filled d levels too high, so such a compound's gap is typically 0.6 to 1.1 eV too narrow, and can close."], "caution": "Some of these results are doubtful; see the notes after them.", "values": {"sites": {"Cu1": {"Vzz_1e21_V_per_m2": 0.66, "asymmetry": 0.9, "Vzz_axis": "along b", "isotope": "63Cu", "quadrupole_coupling_size_MHz": 3.52, "highest_NQR_line_MHz": 1.99}, "Cu2": {"Vzz_1e21_V_per_m2": 3.38, "asymmetry": 0.46, "Vzz_axis": "at 75° to its shortest bond (to Se)", "isotope": "63Cu", "quadrupole_coupling_size_MHz": 18.0, "highest_NQR_line_MHz": 9.32}, "Zr": {"Vzz_1e21_V_per_m2": 2.9, "asymmetry": 0.33, "isotope": "91Zr", "quadrupole_coupling_size_MHz": 12.3, "highest_NQR_line_MHz": 3.62}, "Se1": {"Vzz_1e21_V_per_m2": -12.1, "asymmetry": 0.42}, "Se2": {"Vzz_1e21_V_per_m2": -13.8, "asymmetry": 0.79}, "Se3": {"Vzz_1e21_V_per_m2": 15.0, "asymmetry": 0.27}}}, "structure": {"cell": {"a": 6.99, "b": 3.777, "c": 10.033, "beta": 101}, "sites": [["Cu", "2e", 0.0574, 0.25, 0.424], ["Cu", "2e", 0.582, 0.25, 0.0835], ["Zr", "2e", 0.2465, 0.25, 0.7058], ["Se", "2e", 0.5907, 0.25, 0.8388], ["Se", "2e", 0.7245, 0.25, 0.4955], ["Se", "2e", 0.935, 0.25, 0.1767]], "relaxed_in": "r²SCAN+rVV10", "starting_structure": "a calculated one from the Alexandria database"}, "ground_state": {"method": "r²SCAN+rVV10", "program": "dft", "energy_above_hull_meV_per_atom": 45, "magnetic_order": "none"}, "notes_on_the_results": {"notes": ["By Löwdin's projections, Cu1's d orbitals hold 9.75 electrons, and dxy + dx²−y² − (dxz + dyz)/2 − dz² is +0.01, with z along the axis of Vzz; Cu2's d orbitals hold 9.75 electrons, and dxy + dx²−y² − (dxz + dyz)/2 − dz² is +0.04, with z along the axis of Vzz. These counts move charge from anions to cations, so they compare only between sites with like neighbours, and to about 0.03 electron. A positive imbalance makes Vzz more positive, but uneven p orbitals, which aren't counted, often outweigh it.", "Where the asymmetry is near 1, Vzz's sign and axis say little.", "The remaining notes are on the crystal's structure and ground state.", "The crystal lies 45 meV per atom above another structure of this formula, one built by analogy with a form of Cu₂ZrTe₃, in space group C2/m."]}, "run_times": {"this_property": ["r²SCAN+rVV10 single point with electric field gradients (12 atoms, 150 k-points): 12 s on 16 vCPUs (AMD EPYC).", "r²SCAN+rVV10 single point (12 atoms, 150 k-points): 19 s on 16 vCPUs (AMD EPYC).", "Together these used 8.3 vCPU-minutes."]}}